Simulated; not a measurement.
{"what_changes": "the top electrode", "about": "These values are gathered from the members' own records, and the series may have further members that aren't given here. A pair of members is compared in the methods that have both. The methods disagree on it if two put it in opposite orders, each by more than any stated margin, and it's otherwise too close to tell if one is within that margin. Signs are counted likewise. A percentage is null where the mean size is within the margin. Agreement between methods doesn't show that they're right.", "quantities": [{"quantity": "the electron barrier at the top electrode, with the polarisation pointing towards it, with HSE06's band edges, in eV", "methods_and_checks": ["Each is a shorted, periodic stack at 0 K, relaxed in r²SCAN+rVV10 in VASP from one domain, with interfaces that the learned potential PET-MAD proposed. The other methods are single points on that structure. The electrodes are strained onto the film, by amounts and in cells that can differ between members. An alloy is one ordered arrangement. A stack with an electrode of pure Fe, Co or Ni has collinear spin, and any other has no spin, even if it's magnetic. A barrier is the distance from the Fermi level to the film's band edge, extrapolated to its outermost cations along the straight line of the electrostatic potential at its middle's atoms, whose slope is the field. In a polar (001) fluorite that line is fitted with a tail from each face, which falls to 31% a plane, so its field is the one that the middle would have without the faces' distortions. The values with HSE06's edges are r²SCAN+rVV10's, moved by HSE06's shift of the edge in the film's bulk, so for one bulk their changes are r²SCAN+rVV10's own. These ideal interfaces miss our marks against measured ones, which are rough, oxidised and full of defects. Our 52 barriers with HSE06's edges are a mean of 0.6 eV (28%) off, counting three that we couldn't calculate as wholly wrong, and their changes between electrodes 0.47 eV (94%), with 71% of signs right. In GaN the Fermi level always came out too near the valence band, by up to 1.2 eV. In our own tests, HSE06 in the whole stack differed from its edges alone by a mean of 0.15 eV, and by up to 0.7 (25%). An electrode twice as thick moved two stacks' barriers by up to 0.07 eV (3%), and Quantum ESPRESSO matched VASP's PBEsol barriers to a mean of 0.01 eV (under 1%). Faces of nearly the same energy can have very different barriers, and the search can miss a lower one. Between HfO₂, Hf₀.₅Zr₀.₅O₂ and ZrO₂ on one electrode, beyond the usual shift between those films, 30% of the barriers differed by over 0.25 eV (14% of their mean), and the worst by 2.5 eV, which can reverse the change on switching. So such a difference may come from the face that was found, and not from the film or electrode."], "members": [{"member": "Al(111)", "note": "Its cell has 28 Å², with an electrode strained by up to 2%. It has doubts on a distorted electrode.", "HSE06's edges on r²SCAN+rVV10's line-up": 1.36}, {"member": "Au(111)", "note": "Its cell has 28 Å², with an electrode strained by up to 3%. It has doubts on spin.", "HSE06's edges on r²SCAN+rVV10's line-up": 1.78}, {"member": "Hf-ended HfN(111)", "note": "Its cell has 28 Å², with an electrode strained by up to 2%. It has doubts on the k-mesh and a band edge that may pin a lower method.", "HSE06's edges on r²SCAN+rVV10's line-up": 0.67}, {"member": "Nb-ended NbN(111)", "note": "Its cell has 28 Å², with an electrode strained by up to 5%. It has doubts on carriers that may spill into the film in r²SCAN+rVV10.", "HSE06's edges on r²SCAN+rVV10's line-up": 0.58}, {"member": "Pd(111)", "note": "Its cell has 28 Å², with an electrode strained by up to 3%.", "HSE06's edges on r²SCAN+rVV10's line-up": 2.14}, {"member": "Pt(111)", "note": "Its cell has 28 Å², with an electrode strained by up to 2%.", "HSE06's edges on r²SCAN+rVV10's line-up": 2.56}, {"member": "Ti(0001)", "note": "Its cell has 28 Å², with an electrode strained by up to 4%. It has doubts on a distorted electrode. ", "HSE06's edges on r²SCAN+rVV10's line-up": 1.22}, {"member": "Ti-ended TiN(111)", "note": "Its cell has 28 Å², with an electrode strained by up to 6%.", "HSE06's edges on r²SCAN+rVV10's line-up": 2.08}, {"member": "V-ended VN(111)", "note": "Its cell has 28 Å², with an electrode strained by up to 3%. It has doubts on a distorted electrode.", "HSE06's edges on r²SCAN+rVV10's line-up": 1.85}, {"member": "W(110)", "note": "Its cell has 83 Å², with an electrode strained by up to 5%. It has doubts on a distorted electrode.", "HSE06's edges on r²SCAN+rVV10's line-up": 1.78}, {"member": "W-ended WN(0001)", "note": "Its cell has 28 Å², with an electrode strained by up to 2%.", "HSE06's edges on r²SCAN+rVV10's line-up": 1.84}, {"member": "Zr-ended ZrN(111)", "note": "Its cell has 28 Å², with an electrode strained by up to 2%. It has doubts on the k-mesh and a band edge that may pin a lower method.", "HSE06's edges on r²SCAN+rVV10's line-up": 0.74}]}, {"quantity": "the electron barrier at the top electrode, with the polarisation pointing towards it, in eV", "methods_and_checks": ["Each is a shorted, periodic stack at 0 K, relaxed in r²SCAN+rVV10 in VASP from one domain, with interfaces that the learned potential PET-MAD proposed. The other methods are single points on that structure. The electrodes are strained onto the film, by amounts and in cells that can differ between members. An alloy is one ordered arrangement. A stack with an electrode of pure Fe, Co or Ni has collinear spin, and any other has no spin, even if it's magnetic. A barrier is the distance from the Fermi level to the film's band edge, extrapolated to its outermost cations along the straight line of the electrostatic potential at its middle's atoms, whose slope is the field. In a polar (001) fluorite that line is fitted with a tail from each face, which falls to 31% a plane, so its field is the one that the middle would have without the faces' distortions. These ideal interfaces miss our marks against measured ones, which are rough, oxidised and full of defects. Our 52 barriers with HSE06's edges are a mean of 0.6 eV (28%) off, counting three that we couldn't calculate as wholly wrong, and their changes between electrodes 0.47 eV (94%), with 71% of signs right. In GaN the Fermi level always came out too near the valence band, by up to 1.2 eV. In our own tests, HSE06 in the whole stack differed from its edges alone by a mean of 0.15 eV, and by up to 0.7 (25%). An electrode twice as thick moved two stacks' barriers by up to 0.07 eV (3%), and Quantum ESPRESSO matched VASP's PBEsol barriers to a mean of 0.01 eV (under 1%). Faces of nearly the same energy can have very different barriers, and the search can miss a lower one. Between HfO₂, Hf₀.₅Zr₀.₅O₂ and ZrO₂ on one electrode, beyond the usual shift between those films, 30% of the barriers differed by over 0.25 eV (14% of their mean), and the worst by 2.5 eV, which can reverse the change on switching. So such a difference may come from the face that was found, and not from the film or electrode."], "members": [{"member": "Al(111)", "note": "Its cell has 28 Å², with an electrode strained by up to 2%. It has doubts on a distorted electrode.", "r²SCAN+rVV10": 1.02, "PBEsol": 0.74, "LDA": 0.68, "RPBE": 0.87, "TASK": 1.41}, {"member": "Au(111)", "note": "Its cell has 28 Å², with an electrode strained by up to 3%. It has doubts on spin.", "r²SCAN+rVV10": 1.45, "PBEsol": 1.19, "LDA": 1.13, "RPBE": 1.26, "TASK": 1.84}, {"member": "Hf-ended HfN(111)", "note": "Its cell has 28 Å², with an electrode strained by up to 2%. It has doubts on the k-mesh and a band edge that may pin a lower method.", "r²SCAN+rVV10": 0.33, "PBEsol": 0.18, "LDA": 0.14, "RPBE": 0.25, "TASK": 0.62}, {"member": "Nb-ended NbN(111)", "note": "Its cell has 28 Å², with an electrode strained by up to 5%. It has doubts on carriers that may spill into the film in r²SCAN+rVV10.", "r²SCAN+rVV10": 0.24, "LDA": 0.03, "RPBE": 0.15, "TASK": 0.52}, {"member": "Pd(111)", "note": "Its cell has 28 Å², with an electrode strained by up to 3%.", "r²SCAN+rVV10": 1.8, "PBEsol": 1.5, "LDA": 1.47, "RPBE": 1.6, "TASK": 2.25}, {"member": "Pt(111)", "note": "Its cell has 28 Å², with an electrode strained by up to 2%.", "r²SCAN+rVV10": 2.22, "PBEsol": 1.88, "LDA": 1.83, "RPBE": 1.98, "TASK": 2.73}, {"member": "Ti(0001)", "note": "Its cell has 28 Å², with an electrode strained by up to 4%. It has doubts on a distorted electrode. ", "PBEsol": 0.61, "LDA": 0.55, "RPBE": 0.74, "TASK": 1.2}, {"member": "Ti-ended TiN(111)", "note": "Its cell has 28 Å², with an electrode strained by up to 6%.", "r²SCAN+rVV10": 1.74, "PBEsol": 1.43, "LDA": 1.37, "RPBE": 1.55, "TASK": 2.12}, {"member": "V-ended VN(111)", "note": "Its cell has 28 Å², with an electrode strained by up to 3%. It has doubts on a distorted electrode.", "r²SCAN+rVV10": 1.51, "PBEsol": 1.21, "LDA": 1.17, "RPBE": 1.33}, {"member": "W(110)", "note": "Its cell has 83 Å², with an electrode strained by up to 5%. It has doubts on a distorted electrode.", "r²SCAN+rVV10": 1.44, "PBEsol": 1.16, "LDA": 1.11, "RPBE": 1.28, "TASK": 1.83}, {"member": "W-ended WN(0001)", "note": "Its cell has 28 Å², with an electrode strained by up to 2%.", "r²SCAN+rVV10": 1.5, "PBEsol": 1.21, "LDA": 1.16, "RPBE": 1.32, "TASK": 1.9}, {"member": "Zr-ended ZrN(111)", "note": "Its cell has 28 Å², with an electrode strained by up to 2%. It has doubts on the k-mesh and a band edge that may pin a lower method.", "r²SCAN+rVV10": 0.4, "PBEsol": 0.23, "LDA": 0.19, "RPBE": 0.31, "TASK": 0.69}]}, {"quantity": "the electron barrier at the top electrode, with the polarisation pointing away from it, with HSE06's band edges, in eV", "methods_and_checks": ["Each is a shorted, periodic stack at 0 K, relaxed in r²SCAN+rVV10 in VASP from one domain, with interfaces that the learned potential PET-MAD proposed. The other methods are single points on that structure. The electrodes are strained onto the film, by amounts and in cells that can differ between members. An alloy is one ordered arrangement. A stack with an electrode of pure Fe, Co or Ni has collinear spin, and any other has no spin, even if it's magnetic. A barrier is the distance from the Fermi level to the film's band edge, extrapolated to its outermost cations along the straight line of the electrostatic potential at its middle's atoms, whose slope is the field. In a polar (001) fluorite that line is fitted with a tail from each face, which falls to 31% a plane, so its field is the one that the middle would have without the faces' distortions. The values with HSE06's edges are r²SCAN+rVV10's, moved by HSE06's shift of the edge in the film's bulk, so for one bulk their changes are r²SCAN+rVV10's own. These ideal interfaces miss our marks against measured ones, which are rough, oxidised and full of defects. Our 52 barriers with HSE06's edges are a mean of 0.6 eV (28%) off, counting three that we couldn't calculate as wholly wrong, and their changes between electrodes 0.47 eV (94%), with 71% of signs right. In GaN the Fermi level always came out too near the valence band, by up to 1.2 eV. In our own tests, HSE06 in the whole stack differed from its edges alone by a mean of 0.15 eV, and by up to 0.7 (25%). An electrode twice as thick moved two stacks' barriers by up to 0.07 eV (3%), and Quantum ESPRESSO matched VASP's PBEsol barriers to a mean of 0.01 eV (under 1%). Faces of nearly the same energy can have very different barriers, and the search can miss a lower one. Between HfO₂, Hf₀.₅Zr₀.₅O₂ and ZrO₂ on one electrode, beyond the usual shift between those films, 30% of the barriers differed by over 0.25 eV (14% of their mean), and the worst by 2.5 eV, which can reverse the change on switching. So such a difference may come from the face that was found, and not from the film or electrode."], "members": [{"member": "Al(111)", "note": "Its cell has 28 Å², with an electrode strained by up to 2%. It has doubts on a distorted electrode.", "HSE06's edges on r²SCAN+rVV10's line-up": 1.41}, {"member": "Au(111)", "note": "Its cell has 28 Å², with an electrode strained by up to 3%. It has doubts on spin.", "HSE06's edges on r²SCAN+rVV10's line-up": 2.64}, {"member": "Hf-ended HfN(111)", "note": "Its cell has 28 Å², with an electrode strained by up to 2%. It has doubts on the k-mesh and a band edge that may pin a lower method.", "HSE06's edges on r²SCAN+rVV10's line-up": 1.24}, {"member": "Nb-ended NbN(111)", "note": "Its cell has 28 Å², with an electrode strained by up to 5%. It has doubts on carriers that may spill into the film in r²SCAN+rVV10.", "HSE06's edges on r²SCAN+rVV10's line-up": 1.57}, {"member": "Pd(111)", "note": "Its cell has 28 Å², with an electrode strained by up to 3%.", "HSE06's edges on r²SCAN+rVV10's line-up": 2.39}, {"member": "Pt(111)", "note": "Its cell has 28 Å², with an electrode strained by up to 2%.", "HSE06's edges on r²SCAN+rVV10's line-up": 2.21}, {"member": "Ti(0001)", "note": "Its cell has 28 Å², with an electrode strained by up to 4%. It has doubts on a distorted electrode. ", "HSE06's edges on r²SCAN+rVV10's line-up": 1.43}, {"member": "Ti-ended TiN(111)", "note": "Its cell has 28 Å², with an electrode strained by up to 6%."}, {"member": "V-ended VN(111)", "note": "Its cell has 28 Å², with an electrode strained by up to 3%. It has doubts on a distorted electrode.", "HSE06's edges on r²SCAN+rVV10's line-up": 1.18}, {"member": "W(110)", "note": "Its cell has 83 Å², with an electrode strained by up to 5%. It has doubts on a distorted electrode.", "HSE06's edges on r²SCAN+rVV10's line-up": 1.36}, {"member": "W-ended WN(0001)", "note": "Its cell has 28 Å², with an electrode strained by up to 2%.", "HSE06's edges on r²SCAN+rVV10's line-up": 1.09}, {"member": "Zr-ended ZrN(111)", "note": "Its cell has 28 Å², with an electrode strained by up to 2%. It has doubts on the k-mesh and a band edge that may pin a lower method.", "HSE06's edges on r²SCAN+rVV10's line-up": 1.33}]}, {"quantity": "the electron barrier at the top electrode, with the polarisation pointing away from it, in eV", "methods_and_checks": ["Each is a shorted, periodic stack at 0 K, relaxed in r²SCAN+rVV10 in VASP from one domain, with interfaces that the learned potential PET-MAD proposed. The other methods are single points on that structure. The electrodes are strained onto the film, by amounts and in cells that can differ between members. An alloy is one ordered arrangement. A stack with an electrode of pure Fe, Co or Ni has collinear spin, and any other has no spin, even if it's magnetic. A barrier is the distance from the Fermi level to the film's band edge, extrapolated to its outermost cations along the straight line of the electrostatic potential at its middle's atoms, whose slope is the field. In a polar (001) fluorite that line is fitted with a tail from each face, which falls to 31% a plane, so its field is the one that the middle would have without the faces' distortions. These ideal interfaces miss our marks against measured ones, which are rough, oxidised and full of defects. Our 52 barriers with HSE06's edges are a mean of 0.6 eV (28%) off, counting three that we couldn't calculate as wholly wrong, and their changes between electrodes 0.47 eV (94%), with 71% of signs right. In GaN the Fermi level always came out too near the valence band, by up to 1.2 eV. In our own tests, HSE06 in the whole stack differed from its edges alone by a mean of 0.15 eV, and by up to 0.7 (25%). An electrode twice as thick moved two stacks' barriers by up to 0.07 eV (3%), and Quantum ESPRESSO matched VASP's PBEsol barriers to a mean of 0.01 eV (under 1%). Faces of nearly the same energy can have very different barriers, and the search can miss a lower one. Between HfO₂, Hf₀.₅Zr₀.₅O₂ and ZrO₂ on one electrode, beyond the usual shift between those films, 30% of the barriers differed by over 0.25 eV (14% of their mean), and the worst by 2.5 eV, which can reverse the change on switching. So such a difference may come from the face that was found, and not from the film or electrode."], "members": [{"member": "Al(111)", "note": "Its cell has 28 Å², with an electrode strained by up to 2%. It has doubts on a distorted electrode.", "r²SCAN+rVV10": 1.07, "RPBE": 0.95, "TASK": 1.41}, {"member": "Au(111)", "note": "Its cell has 28 Å², with an electrode strained by up to 3%. It has doubts on spin.", "r²SCAN+rVV10": 2.31, "PBEsol": 1.94, "LDA": 1.9, "RPBE": 2.05, "TASK": 2.86}, {"member": "Hf-ended HfN(111)", "note": "Its cell has 28 Å², with an electrode strained by up to 2%. It has doubts on the k-mesh and a band edge that may pin a lower method.", "r²SCAN+rVV10": 0.9, "PBEsol": 0.7, "LDA": 0.66, "RPBE": 0.78, "TASK": 1.17}, {"member": "Nb-ended NbN(111)", "note": "Its cell has 28 Å², with an electrode strained by up to 5%. It has doubts on carriers that may spill into the film in r²SCAN+rVV10.", "r²SCAN+rVV10": 1.23, "PBEsol": 1.01, "LDA": 0.98, "RPBE": 1.11, "TASK": 1.54}, {"member": "Pd(111)", "note": "Its cell has 28 Å², with an electrode strained by up to 3%.", "r²SCAN+rVV10": 2.05, "PBEsol": 1.72, "LDA": 1.7, "RPBE": 1.83, "TASK": 2.55}, {"member": "Pt(111)", "note": "Its cell has 28 Å², with an electrode strained by up to 2%.", "r²SCAN+rVV10": 1.87, "PBEsol": 1.55, "LDA": 1.52, "RPBE": 1.66, "TASK": 2.36}, {"member": "Ti(0001)", "note": "Its cell has 28 Å², with an electrode strained by up to 4%. It has doubts on a distorted electrode. ", "r²SCAN+rVV10": 1.09, "RPBE": 0.99, "TASK": 1.4}, {"member": "Ti-ended TiN(111)", "note": "Its cell has 28 Å², with an electrode strained by up to 6%.", "r²SCAN+rVV10": 0.7, "PBEsol": 0.53, "LDA": 0.5, "RPBE": 0.61, "TASK": 0.95}, {"member": "V-ended VN(111)", "note": "Its cell has 28 Å², with an electrode strained by up to 3%. It has doubts on a distorted electrode.", "r²SCAN+rVV10": 0.84, "PBEsol": 0.64, "LDA": 0.62, "RPBE": 0.73}, {"member": "W(110)", "note": "Its cell has 83 Å², with an electrode strained by up to 5%. It has doubts on a distorted electrode.", "r²SCAN+rVV10": 1.02, "LDA": 0.76, "TASK": 1.36}, {"member": "W-ended WN(0001)", "note": "Its cell has 28 Å², with an electrode strained by up to 2%.", "r²SCAN+rVV10": 0.75, "PBEsol": 0.55, "LDA": 0.53, "RPBE": 0.63, "TASK": 1.07}, {"member": "Zr-ended ZrN(111)", "note": "Its cell has 28 Å², with an electrode strained by up to 2%. It has doubts on the k-mesh and a band edge that may pin a lower method.", "r²SCAN+rVV10": 0.99, "LDA": 0.75, "TASK": 1.28}]}, {"quantity": "the upward polarisation in the film's middle, as a share of the bulk's at the same strain, after relaxing from the upward state", "methods_and_checks": ["Each is a shorted, periodic stack at 0 K, relaxed in r²SCAN+rVV10 in VASP from one domain, with interfaces that the learned potential PET-MAD proposed. The other methods are single points on that structure. The electrodes are strained onto the film, by amounts and in cells that can differ between members. An alloy is one ordered arrangement. A stack with an electrode of pure Fe, Co or Ni has collinear spin, and any other has no spin, even if it's magnetic. The barriers' changes on switching also miss our mark. Eight are a mean of 0.7 eV (130%) from measured ones, which is worse than guessing no change. SrRuO₃'s screening length on BaTiO₃ is 2.1 and 3.4 times two measured ones. An electrode twice as thick moved two stacks' changes by 0.05 eV (14 and 10%). Faces of nearly the same energy can have very different barriers, and the search can miss a lower one. Between HfO₂, Hf₀.₅Zr₀.₅O₂ and ZrO₂ on one electrode, beyond the usual shift between those films, 30% of the barriers differed by over 0.25 eV (14% of their mean), and the worst by 2.5 eV, which can reverse the change on switching. So such a difference may come from the face that was found, and not from the film or electrode."], "members": [{"member": "Al(111)", "note": "Its cell has 28 Å², with an electrode strained by up to 2%. It has doubts on a distorted electrode.", "r²SCAN+rVV10": 0.95}, {"member": "Au(111)", "note": "Its cell has 28 Å², with an electrode strained by up to 3%. It has doubts on spin.", "r²SCAN+rVV10": 0.97}, {"member": "Hf-ended HfN(111)", "note": "Its cell has 28 Å², with an electrode strained by up to 2%. It has doubts on the k-mesh and a band edge that may pin a lower method.", "r²SCAN+rVV10": 0.92}, {"member": "Nb-ended NbN(111)", "note": "Its cell has 28 Å², with an electrode strained by up to 5%. It has doubts on carriers that may spill into the film in r²SCAN+rVV10.", "r²SCAN+rVV10": 0.9}, {"member": "Pd(111)", "note": "Its cell has 28 Å², with an electrode strained by up to 3%."}, {"member": "Pt(111)", "note": "Its cell has 28 Å², with an electrode strained by up to 2%.", "r²SCAN+rVV10": 1.02}, {"member": "Ti(0001)", "note": "Its cell has 28 Å², with an electrode strained by up to 4%. It has doubts on a distorted electrode. ", "r²SCAN+rVV10": 0.94}, {"member": "Ti-ended TiN(111)", "note": "Its cell has 28 Å², with an electrode strained by up to 6%."}, {"member": "V-ended VN(111)", "note": "Its cell has 28 Å², with an electrode strained by up to 3%. It has doubts on a distorted electrode.", "r²SCAN+rVV10": 0.98}, {"member": "W(110)", "note": "Its cell has 83 Å², with an electrode strained by up to 5%. It has doubts on a distorted electrode.", "r²SCAN+rVV10": 0.98}, {"member": "W-ended WN(0001)", "note": "Its cell has 28 Å², with an electrode strained by up to 2%.", "r²SCAN+rVV10": 0.98}, {"member": "Zr-ended ZrN(111)", "note": "Its cell has 28 Å², with an electrode strained by up to 2%. It has doubts on the k-mesh and a band edge that may pin a lower method.", "r²SCAN+rVV10": 0.92}]}, {"quantity": "the downward polarisation in the film's middle, as a share of the bulk's at the same strain, after relaxing from the downward state", "methods_and_checks": ["Each is a shorted, periodic stack at 0 K, relaxed in r²SCAN+rVV10 in VASP from one domain, with interfaces that the learned potential PET-MAD proposed. The other methods are single points on that structure. The electrodes are strained onto the film, by amounts and in cells that can differ between members. An alloy is one ordered arrangement. A stack with an electrode of pure Fe, Co or Ni has collinear spin, and any other has no spin, even if it's magnetic. The barriers' changes on switching also miss our mark. Eight are a mean of 0.7 eV (130%) from measured ones, which is worse than guessing no change. SrRuO₃'s screening length on BaTiO₃ is 2.1 and 3.4 times two measured ones. An electrode twice as thick moved two stacks' changes by 0.05 eV (14 and 10%). Faces of nearly the same energy can have very different barriers, and the search can miss a lower one. Between HfO₂, Hf₀.₅Zr₀.₅O₂ and ZrO₂ on one electrode, beyond the usual shift between those films, 30% of the barriers differed by over 0.25 eV (14% of their mean), and the worst by 2.5 eV, which can reverse the change on switching. So such a difference may come from the face that was found, and not from the film or electrode."], "members": [{"member": "Al(111)", "note": "Its cell has 28 Å², with an electrode strained by up to 2%. It has doubts on a distorted electrode.", "r²SCAN+rVV10": 1.06}, {"member": "Au(111)", "note": "Its cell has 28 Å², with an electrode strained by up to 3%. It has doubts on spin.", "r²SCAN+rVV10": 0.99}, {"member": "Hf-ended HfN(111)", "note": "Its cell has 28 Å², with an electrode strained by up to 2%. It has doubts on the k-mesh and a band edge that may pin a lower method.", "r²SCAN+rVV10": 1.06}, {"member": "Nb-ended NbN(111)", "note": "Its cell has 28 Å², with an electrode strained by up to 5%. It has doubts on carriers that may spill into the film in r²SCAN+rVV10.", "r²SCAN+rVV10": 1.05}, {"member": "Pd(111)", "note": "Its cell has 28 Å², with an electrode strained by up to 3%."}, {"member": "Ti(0001)", "note": "Its cell has 28 Å², with an electrode strained by up to 4%. It has doubts on a distorted electrode. ", "r²SCAN+rVV10": 1.07}, {"member": "Ti-ended TiN(111)", "note": "Its cell has 28 Å², with an electrode strained by up to 6%.", "r²SCAN+rVV10": 1.07}, {"member": "V-ended VN(111)", "note": "Its cell has 28 Å², with an electrode strained by up to 3%. It has doubts on a distorted electrode.", "r²SCAN+rVV10": 1.07}, {"member": "W(110)", "note": "Its cell has 83 Å², with an electrode strained by up to 5%. It has doubts on a distorted electrode.", "r²SCAN+rVV10": 1.06}, {"member": "W-ended WN(0001)", "note": "Its cell has 28 Å², with an electrode strained by up to 2%.", "r²SCAN+rVV10": 1.07}, {"member": "Zr-ended ZrN(111)", "note": "Its cell has 28 Å², with an electrode strained by up to 2%. It has doubts on the k-mesh and a band edge that may pin a lower method.", "r²SCAN+rVV10": 1.06}]}, {"quantity": "the top electrode's electron barrier with the polarisation pointing away from it, less that with it pointing towards it, in eV", "methods_and_checks": ["Each is a shorted, periodic stack at 0 K, relaxed in r²SCAN+rVV10 in VASP from one domain, with interfaces that the learned potential PET-MAD proposed. The other methods are single points on that structure. The electrodes are strained onto the film, by amounts and in cells that can differ between members. An alloy is one ordered arrangement. A stack with an electrode of pure Fe, Co or Ni has collinear spin, and any other has no spin, even if it's magnetic. A barrier is the distance from the Fermi level to the film's band edge, extrapolated to its outermost cations along the straight line of the electrostatic potential at its middle's atoms, whose slope is the field. In a polar (001) fluorite that line is fitted with a tail from each face, which falls to 31% a plane, so its field is the one that the middle would have without the faces' distortions. A cubic electrode on a perovskite starts from one registry in both polarities, and otherwise each polarity has its own lowest interfaces. A change in their bonding can outweigh the imperfect screening, and reverse the sign. The barriers' changes on switching also miss our mark. Eight are a mean of 0.7 eV (130%) from measured ones, which is worse than guessing no change. SrRuO₃'s screening length on BaTiO₃ is 2.1 and 3.4 times two measured ones. An electrode twice as thick moved two stacks' changes by 0.05 eV (14 and 10%). Faces of nearly the same energy can have very different barriers, and the search can miss a lower one. Between HfO₂, Hf₀.₅Zr₀.₅O₂ and ZrO₂ on one electrode, beyond the usual shift between those films, 30% of the barriers differed by over 0.25 eV (14% of their mean), and the worst by 2.5 eV, which can reverse the change on switching. So such a difference may come from the face that was found, and not from the film or electrode."]}, {"quantity": "the top electrode's effective screening length, in Å", "methods_and_checks": ["Each is a shorted, periodic stack at 0 K, relaxed in r²SCAN+rVV10 in VASP from one domain, with interfaces that the learned potential PET-MAD proposed. The other methods are single points on that structure. The electrodes are strained onto the film, by amounts and in cells that can differ between members. An alloy is one ordered arrangement. A stack with an electrode of pure Fe, Co or Ni has collinear spin, and any other has no spin, even if it's magnetic. A barrier is the distance from the Fermi level to the film's band edge, extrapolated to its outermost cations along the straight line of the electrostatic potential at its middle's atoms, whose slope is the field. In a polar (001) fluorite that line is fitted with a tail from each face, which falls to 31% a plane, so its field is the one that the middle would have without the faces' distortions. The effective screening length is ε₀ times the barrier's change on switching, over the displacement field's. A cubic electrode on a perovskite starts from one registry in both polarities, and otherwise each polarity has its own lowest interfaces. A change in their bonding can outweigh the imperfect screening, and reverse the sign. The barriers' changes on switching also miss our mark. Eight are a mean of 0.7 eV (130%) from measured ones, which is worse than guessing no change. SrRuO₃'s screening length on BaTiO₃ is 2.1 and 3.4 times two measured ones. An electrode twice as thick moved two stacks' changes by 0.05 eV (14 and 10%). Faces of nearly the same energy can have very different barriers, and the search can miss a lower one. Between HfO₂, Hf₀.₅Zr₀.₅O₂ and ZrO₂ on one electrode, beyond the usual shift between those films, 30% of the barriers differed by over 0.25 eV (14% of their mean), and the worst by 2.5 eV, which can reverse the change on switching. So such a difference may come from the face that was found, and not from the film or electrode."]}, {"quantity": "the built-in voltage, as the top's electron barrier less the bottom's at no displacement field, in V", "methods_and_checks": ["Each is a shorted, periodic stack at 0 K, relaxed in r²SCAN+rVV10 in VASP from one domain, with interfaces that the learned potential PET-MAD proposed. The other methods are single points on that structure. The electrodes are strained onto the film, by amounts and in cells that can differ between members. An alloy is one ordered arrangement. A stack with an electrode of pure Fe, Co or Ni has collinear spin, and any other has no spin, even if it's magnetic. A barrier is the distance from the Fermi level to the film's band edge, extrapolated to its outermost cations along the straight line of the electrostatic potential at its middle's atoms, whose slope is the field. In a polar (001) fluorite that line is fitted with a tail from each face, which falls to 31% a plane, so its field is the one that the middle would have without the faces' distortions. The four built-in voltages that we checked against measurements were a mean of 1.3 V (about 190%) off, and two had the wrong sign. Faces of nearly the same energy can have very different barriers, and the search can miss a lower one. Between HfO₂, Hf₀.₅Zr₀.₅O₂ and ZrO₂ on one electrode, beyond the usual shift between those films, 30% of the barriers differed by over 0.25 eV (14% of their mean), and the worst by 2.5 eV, which can reverse the change on switching. So such a difference may come from the face that was found, and not from the film or electrode."], "members": [{"member": "Al(111)", "note": "Its cell has 28 Å², with an electrode strained by up to 2%. It has doubts on a distorted electrode.", "r²SCAN+rVV10": -0.93, "LDA": -0.89, "RPBE": -0.85, "TASK": -1.05}, {"member": "Au(111)", "note": "Its cell has 28 Å², with an electrode strained by up to 3%. It has doubts on spin."}, {"member": "Hf-ended HfN(111)", "note": "Its cell has 28 Å², with an electrode strained by up to 2%. It has doubts on the k-mesh and a band edge that may pin a lower method.", "r²SCAN+rVV10": -1.33, "PBEsol": -1.2, "LDA": -1.19, "RPBE": -1.22, "TASK": -1.53}, {"member": "Nb-ended NbN(111)", "note": "Its cell has 28 Å², with an electrode strained by up to 5%. It has doubts on carriers that may spill into the film in r²SCAN+rVV10.", "r²SCAN+rVV10": -1.21, "PBEsol": -1.09, "LDA": -1.08, "RPBE": -1.1, "TASK": -1.4}, {"member": "Pd(111)", "note": "Its cell has 28 Å², with an electrode strained by up to 3%.", "LDA": -0.03}, {"member": "Ti(0001)", "note": "Its cell has 28 Å², with an electrode strained by up to 4%. It has doubts on a distorted electrode. "}, {"member": "Ti-ended TiN(111)", "note": "Its cell has 28 Å², with an electrode strained by up to 6%.", "r²SCAN+rVV10": -0.8, "PBEsol": -0.73, "LDA": -0.73, "RPBE": -0.73, "TASK": -0.97}, {"member": "V-ended VN(111)", "note": "Its cell has 28 Å², with an electrode strained by up to 3%. It has doubts on a distorted electrode.", "PBEsol": -0.73, "LDA": -0.72, "RPBE": -0.72}, {"member": "W(110)", "note": "Its cell has 83 Å², with an electrode strained by up to 5%. It has doubts on a distorted electrode.", "r²SCAN+rVV10": -0.76, "PBEsol": -0.7, "LDA": -0.7, "RPBE": -0.69}, {"member": "W-ended WN(0001)", "note": "Its cell has 28 Å², with an electrode strained by up to 2%.", "r²SCAN+rVV10": -0.86, "PBEsol": -0.8, "TASK": -0.99}, {"member": "Zr-ended ZrN(111)", "note": "Its cell has 28 Å², with an electrode strained by up to 2%. It has doubts on the k-mesh and a band edge that may pin a lower method.", "r²SCAN+rVV10": -1.27, "PBEsol": -1.14, "LDA": -1.14, "RPBE": -1.15, "TASK": -1.46}]}, {"quantity": "the energy polarised upwards less downwards, in J/m²", "methods_and_checks": ["Each is a shorted, periodic stack at 0 K, relaxed in r²SCAN+rVV10 in VASP from one domain, with interfaces that the learned potential PET-MAD proposed. The other methods are single points on that structure. The electrodes are strained onto the film, by amounts and in cells that can differ between members. An alloy is one ordered arrangement. A stack with an electrode of pure Fe, Co or Ni has collinear spin, and any other has no spin, even if it's magnetic. These energies have no measured values to be checked against. Faces of nearly the same energy can have very different barriers, and the search can miss a lower one. Between HfO₂, Hf₀.₅Zr₀.₅O₂ and ZrO₂ on one electrode, beyond the usual shift between those films, 30% of the barriers differed by over 0.25 eV (14% of their mean), and the worst by 2.5 eV, which can reverse the change on switching. So such a difference may come from the face that was found, and not from the film or electrode."], "members": [{"member": "Al(111)", "note": "Its cell has 28 Å², with an electrode strained by up to 2%. It has doubts on a distorted electrode.", "r²SCAN+rVV10": 2.12, "PBEsol": 2.04, "LDA": 2.04, "RPBE": 2.24}, {"member": "Au(111)", "note": "Its cell has 28 Å², with an electrode strained by up to 3%. It has doubts on spin.", "r²SCAN+rVV10": -0.22, "RPBE": -0.19}, {"member": "Hf-ended HfN(111)", "note": "Its cell has 28 Å², with an electrode strained by up to 2%. It has doubts on the k-mesh and a band edge that may pin a lower method.", "r²SCAN+rVV10": 2.16, "PBEsol": 2.07, "LDA": 1.95, "RPBE": 2.5}, {"member": "Nb-ended NbN(111)", "note": "Its cell has 28 Å², with an electrode strained by up to 5%. It has doubts on carriers that may spill into the film in r²SCAN+rVV10.", "r²SCAN+rVV10": 2.26, "PBEsol": 2.29, "LDA": 2.19, "RPBE": 2.64}, {"member": "Pd(111)", "note": "Its cell has 28 Å², with an electrode strained by up to 3%.", "r²SCAN+rVV10": 0.17, "PBEsol": 0.1, "RPBE": 0.19}, {"member": "Ti(0001)", "note": "Its cell has 28 Å², with an electrode strained by up to 4%. It has doubts on a distorted electrode. ", "r²SCAN+rVV10": 2.58, "PBEsol": 2.38, "LDA": 2.35, "RPBE": 2.66}, {"member": "Ti-ended TiN(111)", "note": "Its cell has 28 Å², with an electrode strained by up to 6%.", "r²SCAN+rVV10": 2.9, "PBEsol": 2.94, "LDA": 3.02, "RPBE": 2.86}, {"member": "V-ended VN(111)", "note": "Its cell has 28 Å², with an electrode strained by up to 3%. It has doubts on a distorted electrode.", "r²SCAN+rVV10": 2.54, "PBEsol": 2.46, "LDA": 2.38, "RPBE": 2.67}, {"member": "W(110)", "note": "Its cell has 83 Å², with an electrode strained by up to 5%. It has doubts on a distorted electrode.", "r²SCAN+rVV10": 1.81, "PBEsol": 1.85, "LDA": 1.85, "RPBE": 1.86}, {"member": "W-ended WN(0001)", "note": "Its cell has 28 Å², with an electrode strained by up to 2%.", "r²SCAN+rVV10": 1.97, "PBEsol": 2.09, "LDA": 2.13, "RPBE": 1.97}, {"member": "Zr-ended ZrN(111)", "note": "Its cell has 28 Å², with an electrode strained by up to 2%. It has doubts on the k-mesh and a band edge that may pin a lower method.", "r²SCAN+rVV10": 2.1, "PBEsol": 2.01, "LDA": 1.89, "RPBE": 2.45}]}]}